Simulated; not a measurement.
{"formula": "BiSiTe3", "space_group": "P-31m", "property": "lattice thermal conductivity", "of": {"temperature_K": 600}, "method": {"name": "the phonons' Boltzmann equation with three-phonon, four-phonon and isotope scattering, and wave-like tunnelling between branches, on forces from r²SCAN+rVV10", "program": "The DFT code, phono3py 4.13 and FourPhonon 1.3, with our own scripts for the force constants", "known_error": "In our test of r²SCAN+rVV10 near 300 K on 14 crystals of layers or chains, and none of molecules, it was typically a factor of 1.4 from the measured value, and mostly too high."}, "notes": ["The crystal is taken as perfectly ordered, and any mixing of its elements on one kind of site, as in a solid solution, would usually lower the conductivity, and greatly if their masses differ widely.", "The conductivity is a mean over directions, for the perfect lattice as it is at 0 K, whether or not that survives to this temperature.", "The force constants were fitted to the forces in 96 randomly displaced supercells, with Born charges found by perturbation theory with r²SCAN.", "Across weak bonds the value is the least sure: in three layered crystals, other random supercells moved it by 11 to 24%, and the ratio of the best direction to the worst by up to 37%.", "The strongest bonds set the cubic forces' share, which says little of a loosely held atom.", "The carriers' medians are weighted by the heat that each mode carries, and that of the free path needn't be the product of the other two. These medians follow whichever modes still carry the heat, so more scattering can raise them.", "The carriers' speed along a direction is only its part that way, and the figures that name no direction are of the mean.", "Branches are counted from the lowest at each wavevector.", "The phonons' mesh has 1,089 wavevectors, and a listed mode's share of the heat is that of all its equivalent wavevectors together. The modes nearest Γ also stand for the longer waves that the mesh misses, so their shares, and those of the lowest frequencies, depend on the mesh.", "Tunnelling between branches is in the conductivity, and is left out of the shares of the heat and of the medians.", "The grains' walls are taken to scatter every phonon. The values by axis within one grain have the bulk crystal's tunnelling.", "Wavevectors q are in the reciprocal axes of the conventional cell.", "The vibrations are calculated without spin–orbit coupling, which can shift them with such heavy atoms.", "The remaining notes are on the crystal's structure and ground state.", "The ground state's two gaps alone don't show whether spin–orbit coupling has inverted the bands.", "Without spin–orbit coupling, the gap in r²SCAN+rVV10 of a compound of Pb, Bi or Po can be far wider than the real one, as it is in PbTe and Bi₂Te₃.", "With spin–orbit coupling a gap in r²SCAN+rVV10 is usually too narrow, unless the bands are inverted, so it needn't be nearer the real one than the gap without."], "values": {"conductivity_W_per_m_K": 1.1, "conductivity_by_axis_W_per_m_K": {"a": 1.4, "b": 1.4, "c": 0.48}, "isotopically_pure_conductivity_W_per_m_K": 1.1, "conductivity_in_100_nm_grains_W_per_m_K": 0.84, "conductivity_by_axis_within_one_100_nm_grain_W_per_m_K": {"a": 1.1, "b": 1.1, "c": 0.34}, "frequency_below_which_heat_is_carried_in_100_nm_grains_cm-1": {"50%": 29, "90%": 71}, "percent_of_heat_by_the_lowest_three_branches_in_100_nm_grains": 56, "lattice_thermal_diffusivity_mm2_per_s": 0.92, "isochoric_heat_capacity_MJ_per_m3_K": 1.21, "heat_carriers": {"median_free_path_nm": 27, "median_speed_km_per_s": 1.4, "median_lifetime_ps": 15, "percent_of_heat_capacity_that_carries_half_the_heat": 1.2}, "heat_carriers_along_the_best_direction": {"median_speed_km_per_s": 1.2, "median_lifetime_ps": 12, "percent_of_heat_capacity_that_carries_half_the_heat": 0.77}, "heat_carriers_along_the_worst_direction": {"median_speed_km_per_s": 0.87, "median_lifetime_ps": 28, "percent_of_heat_capacity_that_carries_half_the_heat": 0.28}, "frequency_below_which_heat_is_carried_cm-1": {"50%": 24, "90%": 59}, "percent_of_heat_by_frequency_cm-1": {"0 to 10": 5, "10 to 20": 36, "20 to 30": 23, "30 to 40": 13, "40 to 50": 7, "50 to 60": 7, "60 to 70": 2, "70 to 80": 1, "80 to 90": 1, "over 90": 5}, "percent_of_heat_by_branch": {"1": 25, "2": 20, "3": 20, "4": 17, "5": 5, "6": 4, "7 to 30": 10}, "modes_that_carry_the_most_heat": [{"branch": 3, "at": "q = (1/11, 0, 0)", "equivalent_wavevectors": 6, "frequency_cm-1": 15, "speed_km_per_s": 3.0, "lifetime_ps": 55, "percent_of_heat": 5.7}, {"branch": 3, "at": "q = (1/11, 0, 1/9)", "equivalent_wavevectors": 12, "frequency_cm-1": 17, "speed_km_per_s": 2.7, "lifetime_ps": 35, "percent_of_heat": 5.5}, {"branch": 1, "at": "q = (1/11, 0, 1/9)", "equivalent_wavevectors": 12, "frequency_cm-1": 10, "speed_km_per_s": 1.7, "lifetime_ps": 66, "percent_of_heat": 4.0}, {"branch": 2, "at": "q = (1/11, 0, 1/9)", "equivalent_wavevectors": 12, "frequency_cm-1": 10, "speed_km_per_s": 1.5, "lifetime_ps": 57, "percent_of_heat": 2.8}, {"branch": 2, "at": "q = (1/11, 0, 0)", "equivalent_wavevectors": 6, "frequency_cm-1": 9, "speed_km_per_s": 1.8, "lifetime_ps": 62, "percent_of_heat": 2.4}, {"branch": 1, "at": "q = (1/11, 0, 0)", "equivalent_wavevectors": 6, "frequency_cm-1": 6, "speed_km_per_s": 1.1, "lifetime_ps": 99, "percent_of_heat": 1.6}, {"branch": 3, "at": "q = (0, 0, 1/9)", "equivalent_wavevectors": 2, "frequency_cm-1": 10, "speed_km_per_s": 2.0, "lifetime_ps": 81, "percent_of_heat": 1.4}, {"branch": 3, "at": "q = (1/11, 1/11, 0)", "equivalent_wavevectors": 6, "frequency_cm-1": 25, "speed_km_per_s": 2.9, "lifetime_ps": 16, "percent_of_heat": 1.2}], "heat_capacity_weighted_anharmonic_linewidth_percent_of_frequency": 3.3, "cubic_forces_at_classical_thermal_displacements_percent_of_harmonic": 27, "four_phonon_percent_of_heat_carrying_phonons_scattering": 14, "tunnelling_percent_of_conductivity": 8}, "structure": {"cell": {"a": 7.294, "c": 7.306}, "sites": [["Bi", "2c", "1/3", "2/3", 0], ["Si", "2e", 0, 0, 0.1584], ["Te", "6k", 0.3265, 0, 0.2725]], "relaxed_in": "r²SCAN+rVV10", "starting_structure": "a calculated one, made by putting other elements into a structure from the Materials Project or the Crystallography Open Database and relaxing it with the learned potential PET-OMat"}, "ground_state": {"method": "r²SCAN+rVV10", "program": "dft", "energy_above_hull_meV_per_atom": 0, "magnetic_order": "none"}, "notes_on_the_results": {"notes": ["The conductivity would be 18% higher without four-phonon scattering, and 3% lower in the relaxation-time approximation.", "Our own correction for the longest sound waves, which phono3py's mesh samples poorly, gives 9% of the conductivity.", "Tunnelling isn't calculated again for the mean values without four-phonon scattering, with one isotope of each element and in grains, but is held at 0.09 W/(m K).", "By the fitted force constants, the lowest optical mode at Γ is 26 cm⁻¹, with 51% of its kinetic energy on Bi and 49% on Te; and the lowest mode of the waves that double the cell, at A, is 17 cm⁻¹, moving the atoms mostly perpendicular to c, with 56% of its kinetic energy on Te and 40% on Bi. Under 40 cm⁻¹ the fit can be off by tens of cm⁻¹, and can hide a weak instability.", "A separate calculation of its harmonic spectrum, by frozen waves, found no imaginary mode at its own wavevectors."]}, "run_times": {"this_property": ["Drawing of randomly displaced supercells: 1 s on 4 vCPUs (Intel Xeon).", "r²SCAN+rVV10 single point, 100 runs: from 9 s (30 atoms, 2×2×2 k-mesh) to 35 s (50 atoms, 2×2×2 k-mesh) on 16 vCPUs (AMD EPYC), summing to 30 min.", "r²SCAN DFPT permittivity and Born charges with their ground state (10 atoms, 81 k-points, 375-point k-mesh for the density and further k-points of its own for the field's response): 6.7 min on 4 vCPUs (Intel Xeon 6975P-C).", "phono3py and FourPhonon, phonon Boltzmann transport with three-phonon scattering and randomly sampled four-phonon processes, after a fit of force constants to given forces (10 atoms, 1,089 three-phonon q-points): 6.9 min on 16 vCPUs (AMD EPYC).", "Together these used 10 vCPU-hours."]}}